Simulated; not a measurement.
{"material": "amorphous Ge₃₀P₁₀Se₆₀", "nominal_atomic_percent": {"Ge": 30.0, "P": 10.0, "Se": 60.0}, "how_its_cells_were_made": "A learned potential (a NEP) cooled 6 melts of about 100 atoms (starting temperature 1200 K) at 0.7 K/ps, under 0.3 GPa, and another, PET-MAD, annealed them. VASP, in r²SCAN+rVV10 without spin, then relaxed each glass's atoms and volume at 0 K. The melts were cooled under a load, which was chosen to bring six trial glasses near their measured densities. So fast a quench leaves more disorder than a real glass has, and the composition may really crystallise or unmix.", "cell": "Number 2 of 6. One cell's values scatter about the glass's.", "atoms_in_the_cell": {"Ge": 30, "P": 10, "Se": 60}, "structure": {"method": "A learned potential's quench, last relaxed in r²SCAN+rVV10 by our DFT code.", "cubic_cell_side_angstrom": 14.305, "positions_angstrom": {"Ge": [[1.38, 10.42, 13.17], [10.95, 7.93, 2.41], [10.07, 8.92, 4.57], [6.19, 10.66, 1.0], [13.61, 13.96, 4.53], [9.78, 7.21, 13.79], [2.36, 6.42, 8.29], [7.6, 2.74, 4.71], [10.51, 13.94, 10.1], [2.3, 5.95, 4.55], [8.12, 5.03, 7.54], [1.56, 2.66, 9.14], [7.28, 10.63, 12.06], [8.55, 10.5, 6.84], [7.63, 11.73, 3.37], [13.34, 10.52, 5.2], [13.14, 13.29, 12.86], [11.63, 4.71, 1.64], [2.23, 7.59, 1.18], [1.79, 10.04, 7.68], [4.96, 4.32, 4.27], [9.01, 7.86, 10.88], [0.8, 8.66, 10.7], [4.09, 2.41, 11.61], [7.09, 12.61, 9.29], [4.88, 4.38, 10.35], [12.07, 2.76, 9.36], [3.39, 5.52, 13.46], [2.68, 13.48, 2.75], [7.42, 1.58, 10.71]], "P": [[10.31, 5.21, 8.83], [6.57, 13.76, 3.95], [13.57, 12.9, 2.38], [11.92, 1.24, 1.02], [11.43, 13.47, 1.79], [13.47, 1.8, 2.45], [9.25, 11.97, 10.06], [6.02, 14.26, 1.77], [2.35, 0.74, 6.48], [2.19, 12.86, 6.12]], "Se": [[12.68, 13.0, 10.59], [12.97, 10.74, 2.84], [10.26, 9.13, 12.46], [11.38, 12.31, 14.15], [13.89, 3.89, 1.87], [8.28, 8.29, 6.09], [5.57, 12.14, 10.96], [3.52, 8.49, 8.13], [0.94, 7.31, 3.15], [9.61, 11.41, 4.76], [5.72, 9.27, 13.54], [8.52, 0.69, 3.85], [10.94, 5.7, 3.6], [8.44, 6.01, 12.28], [5.55, 2.65, 5.88], [10.31, 10.83, 8.42], [4.17, 1.17, 2.25], [0.92, 5.83, 6.48], [8.69, 7.67, 1.46], [6.03, 1.48, 12.61], [8.35, 11.72, 1.1], [2.16, 9.98, 1.07], [2.95, 12.08, 8.12], [9.33, 3.49, 6.13], [10.26, 2.73, 1.14], [4.75, 6.32, 11.69], [11.94, 8.85, 6.11], [6.93, 4.24, 2.96], [10.74, 7.36, 9.25], [11.93, 6.15, 14.09], [1.13, 12.82, 13.24], [2.8, 3.24, 13.41], [0.52, 0.88, 7.77], [2.77, 3.87, 3.5], [10.46, 3.92, 10.68], [2.81, 9.7, 11.41], [9.43, 0.89, 11.83], [11.02, 0.95, 8.19], [1.29, 9.81, 5.38], [1.25, 6.5, 13.64], [7.23, 3.9, 9.9], [13.92, 2.57, 10.73], [4.72, 12.56, 0.88], [7.16, 9.0, 10.08], [0.93, 6.3, 10.19], [12.81, 12.58, 6.27], [12.15, 1.57, 4.3], [6.94, 0.58, 8.64], [6.18, 9.85, 3.26], [4.21, 4.9, 8.15], [14.09, 9.75, 8.87], [12.89, 1.36, 13.3], [6.51, 11.54, 7.22], [1.39, 0.95, 4.39], [12.17, 4.54, 7.73], [4.34, 6.51, 1.13], [3.87, 12.42, 4.67], [13.7, 9.29, 12.54], [2.91, 0.9, 10.33], [4.55, 6.57, 4.99]]}}, "density": {"method": "The volume that VASP's r²SCAN+rVV10 gave after the learned potential's quench.", "known_error": "It was about 4% under the measured density in 32 chalcogenide glasses and films.", "g_per_cm3": 4.1}, "thermal_conductivity": {"method": "Calculated by the harmonic theory of Allen and Feldman, in r²SCAN+rVV10 without spin, by our plane-wave PAW DFT code. That relaxed the cell's atoms again at its volume, to 0.003 eV/Å, and found its force constants by perturbation theory, at 300 eV and Γ. They were interpolated to 4×4×4 wavevectors, with the long-ranged forces of the Born charges. A mode's diffusivity sums its couplings to the others by the heat flux, and we gave that sum's delta function a Gaussian's standard deviation of 0.46 meV, which is four spacings of the lower half of the modes. The modes have Bose–Einstein statistics, and the structure is frozen at every temperature. Anharmonicity, the long free paths of sound waves, any electrons' heat and a film's interfaces are left out.", "known_error": "It usually reads low, and it failed its check on changes. For about 35 chalcogenide glasses and films at room temperature, it gave a median of about 0.75 of the measured value, and 0.6 to 1.15 for eight in ten. Most bulk selenides read about 0.7, as did Ge₂Sb₂Te₅, the best-measured film, while one laboratory's films and two Te-rich glasses mostly read high. It followed the changes among bulk Ge–Ga–Se glasses, but among like tellurides it did worse than assuming none. Other temperatures are unchecked, and many such glasses soften or crystallise below 600 K.", "at_300_k_w_per_m_k": 0.162, "along_x_y_and_z_at_300_k_w_per_m_k": [0.126, 0.185, 0.175], "by_temperature_w_per_m_k": {"100 K": 0.143, "150 K": 0.153, "200 K": 0.158, "250 K": 0.161, "300 K": 0.162, "400 K": 0.163, "500 K": 0.164, "600 K": 0.165}}, "dielectric_response": {"method": "Perturbation theory in r²SCAN+rVV10 by our DFT code, on one shifted k-point, with the ions' part from the harmonic modes at Γ. One soft mode can dominate that part in a cell.", "known_error": "These weren't checked against measurements, and defect levels in a quenched cell's gap can inflate them. In 99 chalcogenide cells the electronic constant was a median 6% above that of a method in VASP, and the static one 9%.", "electronic_dielectric_constant": 6.6, "static_dielectric_constant": 8.98, "mean_born_charges_e": {"Ge": 2.27, "P": 0.61, "Se": -1.23}}, "run_times": ["r²SCAN+rVV10 relaxation, perturbation theory with a field and Allen–Feldman sums in our DFT code (100 atoms): 978 s on 16 vCPUs (AMD EPYC)."]}